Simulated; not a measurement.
{"formula": "CuNiSbS3", "space_group": "P2_12_12_1", "property": "Pockels effect", "method": {"name": "r²SCAN perturbation theory for χ⁽²⁾, the Raman tensors, the Born charges and the vibrations at Γ, in a clamped cell at 0 K and at low optical frequency", "program": "The DFT code, with our own scripts for combining those by Veithen, Gonze and Ghosez's formula", "known_error": "The error of these figures isn't known, since our tests against measurement counted no such run."}, "notes": ["Copper's filled 3d levels lie too high in r²SCAN, which often makes the gap far too narrow, so the electrons' response may be several times too large.", "The values leave out spin–orbit coupling.", "The remaining notes are on the crystal's structure and ground state.", "r²SCAN puts Cu's and Ag's filled d levels too high, so such a compound's gap is typically 0.6 to 1.1 eV too narrow, and can close."], "caution": "Some of these results are doubtful; see the notes after them.", "values": {"largest_r_pm_per_V": null, "largest_n3r_pm_per_V": null, "largest_n3r_over_the_permittivity_along_the_field_pm_per_V": null}, "structure": {"cell": {"a": 4.907, "b": 7.44, "c": 12.326}, "sites": [["Cu", "4a", 0.0201, 0.1209, 0.4366], ["Ni", "4a", 0.0081, 0.6291, 0.7488], ["Sb", "4a", 0.0458, 0.1275, 0.1331], ["S", "4a", 0.2146, 0.1253, 0.9094], ["S", "4a", 0.223, 0.6296, 0.9075], ["S", "4a", 0.2191, 0.3768, 0.7045]], "relaxed_in": "r²SCAN", "starting_structure": "a calculated one from the Materials Project"}, "ground_state": {"method": "r²SCAN", "program": "dft", "energy_above_hull_meV_per_atom": 0, "magnetic_order": "none"}, "notes_on_the_results": {"notes": ["This run failed a check, so its figures are only in these notes, as calculated, and aren't given as values. In r²SCAN the least direct gap is only 0.50 eV, under our limit of 0.7 eV, below which a response of third order depends strongly on the gap, and may not be converged.", "The electrons' response keeps r²SCAN's own gap, which is about 0.5 eV on its k-mesh, though a mesh can miss the band edges. The cell is clamped, as above its acoustic resonances, so the part that a piezoelectric strain adds is left out.", "r in pm/V, with its electrons' and its ions' parts in brackets, and x, y and z along a, b and c: r₅₂ = −0.92 (−1.09, +0.17), r₄₁ = −0.77 (−1.03, +0.26), r₆₃ = −0.17 (−1.30, +1.13), and symmetry gives the rest.", "The largest coefficient for any polarisation of the light and direction of the field is 0.92 pm/V, for light polarised at θ = 45° from z and φ = 0° from x, and a field along b. The clamped permittivity along that field is 22.9.", "Of that coefficient, taken as positive, the electrons give +1.09 pm/V and the ions −0.17. The ions' largest parts come from the vibrations at 60 cm⁻¹ (−1.04 pm/V, with its kinetic energy 70% on Sb and 14% on S) and 85 cm⁻¹ (+0.57 pm/V, with 42% on Sb, 29% on Ni, 18% on Cu and 11% on S).", "The electrons' refractive index n at low frequency is 4.066 for light polarised along a, 4.192 along b and 4.578 along c. A field E changes the refractive index n by −n³rE/2.", "The product n³r reaches 74.3 pm/V, for about the same light and field as r.", "The ratio of n³r to the clamped permittivity along the field reaches 3.25 pm/V, for about the same light and field as r."]}, "run_times": {"this_property": ["r²SCAN DFPT Raman tensors and χ⁽²⁾ with their ground state (24 atoms, 30 k-points, 385-point k-mesh for the density and further k-points of its own for the field's response): 37 min on 16 vCPUs (Intel Xeon).", "r²SCAN DFPT Γ-point phonons, permittivity and Born charges with their ground state (24 atoms, 108 k-points, further k-points of its own for the field's response): 13 min on 16 vCPUs (Intel Xeon).", "Together these used 13 vCPU-hours."]}}